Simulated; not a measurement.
{"formula": "K2PtCl6", "space_group": "Fm-3m", "property": "point defect", "of": {"defect": "Ba on K's site"}, "method": {"name": "HSE06 supercell at one k-point, with the atoms held where r²SCAN+rVV10 left them after a search in PBEsol, and corrected for its size", "program": "VASP 6.6.1, with our DFT code for the band gap and the permittivities, and pydefect 0.10.1 for the correction"}, "notes": ["Charges from +1 to −1 were calculated, in a supercell of 54 atoms whose images lie 11.8 Å apart. There, at one mean-value k-point, away from Γ, VASP relaxed nine defect structures with PBEsol, and then, with r²SCAN+rVV10, the best at each charge that the defect held. A relaxation stops, often at its first step in the second functional, once it is predicted to gain under 4 meV more in the first or 8 meV in the second, and that gain is counted. One that runs out of steps may have up to 50 meV left. The size correction (after Kumagai and Oba) uses a static permittivity of 6.7.", "Only the nearest neighbours are listed, so longer bonds may be left out.", "In such a compound of Pt, HSE06's gap may be too wide as well as too narrow, and the levels' depths err with it.", "The remaining notes are on the crystal's structure and ground state.", "In our tests on compounds of Rh, Ir, Pd, Pt or Au with oxygen or a halogen, the gap in r²SCAN+rVV10 was typically 30 to 50% narrower than HSE06's, which may itself be too wide.", "With spin–orbit coupling a gap in r²SCAN+rVV10 is usually too narrow, so it needn't be nearer the real one than the gap without."], "caution": "Some of these results are doubtful; see the notes after them.", "values": {"host_band_gap_eV": 3.07, "stable_charges": [1, 0], "further_charges_may_be_stable": true, "transition_levels": [{"charges": "+1/0", "above_valence_band_eV": null, "below_conduction_band_eV": null}]}, "structure": {"cell": {"a": 9.661}, "sites": [["K", "8c", 0.25, 0.25, 0.25], ["Pt", "4a", 0, 0, 0], ["Cl", "24e", 0.2407, 0, 0]], "relaxed_in": "r²SCAN+rVV10", "starting_structure": "a measured one from the Crystallography Open Database"}, "ground_state": {"method": "r²SCAN+rVV10", "program": "our DFT code", "energy_above_hull_meV_per_atom": 0, "magnetic_order": "none"}, "notes_on_the_results": {"notes": ["VASP then ran HSE06 on two of the defect's structures and on the perfect cell, with the atoms held. Those are the states that were stable in r²SCAN or might become so, and the hybrid hasn't tested any other charge. The valence-band top is the perfect cell's highest level, moved by r²SCAN's step from its k-point to the true top, and the gap of 3.1 eV is HSE06's by our DFT code. These values leave out spin–orbit coupling, which narrows the ground state's gap by 0.13 eV.", "As the Fermi level rises through the gap, the defect's charge goes from +1 to 0. (+1/0) isn't settled: at a charge of 0, the study in r²SCAN, with self-interaction taken out, traps its electron, and the hybrid binds it less than that study does, and by under 0.6 eV if at all, on a structure from that study. It isn't known whether the defect can turn negative.", "Counting from the valence-band top, the study from r²SCAN+rVV10's energies, in the same gap, has (+1/0) at 2.15 eV. That study's energy at a charge of 0 isn't plain r²SCAN's, whose self-interaction tends to spread a carrier. The trapped electron's energy is taken from its orbital, as calculated in the same structure without that carrier.", "At a charge of +1, it has 12 Cl at 3.34 to 3.38 Å, where K had 12 Cl at 3.42 Å.", "With self-interaction taken out, the study in r²SCAN traps an electron 0.91 eV from the conduction-band bottom, at a charge of 0. Methods can differ by half an eV or more on such a carrier, even on one structure.", "At a charge of −1 the extra electrons spread widely from each of the search's usual starting structures that settled in PBEsol, whose conduction band lies too low. So three distorted starting structures were relaxed again at a k-point where that band lies 0.13 eV higher. None gave a settled structure with those electrons localised in the gap. A DX centre isn't ruled out.", "These further numbers aren't settled. A state at a charge of 0 isn't counted, since a carrier is bound less than in r²SCAN with its self-interaction taken out. If it is counted, then by HSE06's own states, at +1 and 0, (+1/0) lies 0.29 eV below the conduction-band bottom.", "No starting structure put a second electron into the first one's distortion, so a state with two may lie lower than any here, which would deepen its level or add one.", "The remaining notes are on the crystal's structure and ground state.", "An estimate puts this formula's other structure higher. It rests on a stored DFT result in our DFT code's r²SCAN, shifted by a fit to the scale of our DFT code's r²SCAN+rVV10. Only the shift depends on a structure that a learned potential relaxed."], "on_the_method": {"known_error": "Twenty donors' levels were 0.13 eV from measured ones on average, but the eight deeper than 0.1 eV were 0.3 off and the worst 1.2."}}, "run_times": {"this_property": ["Our DFT code, r²SCAN single point, 2 runs (9 atoms): 4 s (4×4×4 k-mesh) and 6 s (6×6×6 k-mesh) on 4 vCPUs (AMD EPYC).", "Our DFT code, r²SCAN single point with band energies, 2 runs (9 atoms, 4×4×4 k-mesh): 5 s (bands at 20 k-points) and 6 s (bands at 3 k-points) on 4 vCPUs (AMD EPYC).", "Our DFT code, HSE06 single point (9 atoms, 4×4×4 k-mesh): 14 s on 16 vCPUs (Intel Xeon).", "Our DFT code, r²SCAN single point with band energies (9 atoms, 5×5×5 k-mesh, bands at 4 k-points): 5 s on 4 vCPUs (Intel Xeon).", "Our DFT code, r²SCAN DFPT Γ-point phonons, permittivity and Born charges with their ground state (9 atoms, 4×4×4 k-mesh, further k-points of its own for the field's response): 19 s on 16 vCPUs (Intel Xeon).", "pydefect, finite-size charge corrections, 13 runs: 2 to 4 s each on 4 vCPUs, summing to 32 s.", "Its runs, timed or not, include those on the perfect crystal, and the semilocal search for the defect's structures."]}}